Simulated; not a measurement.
{"formula": "Cs3Li2NpBr9", "space_group": "P-3m1", "property": "Mössbauer parameters", "of": {"nucleus": "237Np"}, "method": {"name": "r²SCAN", "program": "dft", "known_error": "In our tests its isomer shifts missed 6 measured ones by 6 mm/s on average, of a range of 92."}, "notes": ["The parameters are for atoms at rest. They are calculated with harder PAW data than usual. Velocities are for the γ ray of 59.54 keV. They are calculated without the U, on the structure and in the magnetic order that r²SCAN+U gave. The coupling is eQVzz, for the ground level's tabulated quadrupole moment Q of +3886 mb (Stone, IAEA, INDC(NDS)-0833, 2021).", "The isomer shift is against NpAl₂, from the density at the nucleus by a straight line that is fitted to the measured shifts of 6 sites. So few sites, of which only one is in a metal, make the known error itself unsure. The one of Np(VI) was missed by 16 mm/s when it was left out of the fit. We haven't compared this nucleus's calculated couplings with measured ones.", "Spin–orbit coupling is left out, which can move the gradients at and beside Np. In our tests it moved some heavy elements' by next to nothing, and Bi's in Bi₂Se₃ by over half.", "The gradients are those of the magnetic state, whose order, uneven filling of the orbitals or slight distortion can give a site a gradient or an asymmetry that the structure's symmetry forbids.", "The remaining notes are on the crystal's structure and ground state.", "The ground state's moments on neptunium are the spins alone, without the orbital moments that spin–orbit coupling brings. The real moments on neptunium, and their order, may be quite different, or they may vanish.", "r²SCAN+U can choose the wrong magnetic order, or give one to a crystal that really has none."], "caution": "The crystal's structure or ground state is in some doubt; see the notes after the results.", "structure": {"cell": {"a": 7.868, "c": 9.805}, "sites": [["Cs", "1a", 0, 0, 0], ["Cs", "2d", "1/3", "2/3", 0.3063], ["Li", "2d", "1/3", "2/3", 0.8988], ["Np", "1b", 0, 0, 0.5], ["Br", "3e", 0.5, 0, 0], ["Br", "6i", 0.1662, 0.8338, 0.6619]], "relaxed_in": "r²SCAN+U (U = 1 eV on Np)", "starting_structure": "a calculated one from the Alexandria database"}, "values": {"sites": {"Np": {"isomer_shift_mm_per_s": -2, "quadrupole_coupling_mm_per_s": null}}}, "ground_state": {"method": "r²SCAN+U", "program": "dft", "energy_above_hull_meV_per_atom": 17, "magnetic_order": "antiferromagnetic", "kind_of_order_is_decided_in_this_method": false}, "notes_on_the_results": {"notes": ["At Np the calculation gives a quadrupole coupling eQVzz of +1.88 mm/s, from Vzz = +0.96 along c and η = 0.01, with Vzz in 10²¹ V/m².", "No quadrupole coupling is given as a value, since the f shell may be partly filled, and this calculation can't be relied on for which of its orbitals are filled.", "No hyperfine field is given, since at Np it usually comes mostly from the 5f electrons' orbital moment, which needs spin–orbit coupling.", "The remaining notes are on the crystal's structure and ground state.", "The magnetic order is undecided, since the lowest states are too close to rank with confidence. The spins lie 7.9 Å or more apart and hardly couple, so they would be paramagnetic at all but the lowest temperatures.", "The electrons with a U may settle in several states, and this is the lowest that a search found in this cell."]}, "run_times": {"this_property": ["r²SCAN single point, 2 runs (30 atoms, spin-polarised): 53 s (12 k-points) and 84 s (36 k-points) on 16 vCPUs (Intel Xeon).", "r²SCAN single point with electric field gradients (30 atoms, 36 k-points, spin-polarised, 800 eV cutoff): 7.5 min on 16 vCPUs (Intel Xeon).", "Together these used 2.6 vCPU-hours."]}}